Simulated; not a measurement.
{"formula": "GaAlSb2", "space_group": "P-4m2", "property": "a dopant's or impurity's charge states, levels and formation energy", "of": {"defect": "Ba on Ga's site"}, "series": ["Guests on Ga's site in GaAlSb2 (P-4m2)", "Ba on Ga's site in different crystals"], "results": {"r²SCAN+rVV10": {"method": {"name": "r²SCAN+rVV10 supercell at one k-point, searched from several starting structures in PBEsol, corrected for its size, and set against HSE06's band edges, with the energies of the states that are stable or nearly so from a larger supercell of 96 atoms at four k-points", "program": "VASP 6.6.1 for the supercells and the alignment of the band edges, and our DFT code for the host's permittivities, gap in HSE06 and competing phases, with our own scripts for the search, the relaxations and the size correction", "known_error": "As it's run here, 23 levels of single acceptors were 0.20 eV from measured ones on average, or 48% of their mean depth, and mostly too deep. It gave no value for 1 more, which may be the harder ones. The tests of the method as it's run here weren't blind: the calculation, and our rules for which values count, were refined after results on those cases had been seen, though nothing was fitted to them. With earlier builds and no larger supercell, a blind test missed our pass mark on 15 acceptors, whose depths were 0.20 eV from measured ones on average (75% of the mean depth), and mostly too large. Formation energies were checked only for 8 interstitial 3d metals in Si, and were 0.43 eV (16%) from measured ones on average, and mostly too low.", "formation_energies": "They are VASP's, all lowered by 0.01 eV, which is our DFT code's difference from it on single points at a charge of −1, each with its own elements. That is because VASP's PAW files here are lighter."}, "values": {"host_band_gap_in_HSE06_eV": 1.09, "stable_charges": [0, -1], "further_charges_may_be_stable": true, "transition_levels": [{"charges": "0/-1", "above_valence_band_eV": 0.21, "below_conduction_band_eV": 0.89}], "formation_energy_with_fermi_level_at_valence_band_top_eV": {"0": 3.15, "-1": 3.36}, "formation_energy_with_fermi_level_in_mid_gap_eV": 2.81, "growth_for_these_energies": {"favours_the_defect": "most", "chemical_potentials_from_elements_at_0_K_eV": {"Ba": -2.47, "Ga": -0.3}, "in_equilibrium_with": ["solid GaSb from the Materials Project", "solid BaGa₂Sb₂ from the Materials Project", "solid BaSb₂ from the Materials Project"]}, "unpaired_electrons": {"0": 1, "-1": 0}}, "bader_charges": {"method": "Bader's partition of r²SCAN+rVV10's density in our DFT code, on VASP's structures and spins, in units of e. They are usually much smaller than formal charges.", "by_the_cell's_charge": {"0": {"guest": 1.27, "atom_that_it_replaces": 0.4, "nearest_neighbours": [{"element": "Al", "count": 4, "mean_charge": 1.81, "in_the_perfect_crystal": 1.84}, {"element": "Sb", "count": 4, "mean_charge": -1.31, "in_the_perfect_crystal": -1.12}]}, "−1": {"guest": 1.26, "atom_that_it_replaces": 0.4, "nearest_neighbours": [{"element": "Ga", "count": 1, "mean_charge": 0.25, "in_the_perfect_crystal": 0.4}, {"element": "Al", "count": 2, "mean_charge": 1.8, "in_the_perfect_crystal": 1.84}, {"element": "Sb", "count": 4, "mean_charge": -1.37, "in_the_perfect_crystal": -1.12}]}}}, "second_code": {"method": "Our DFT code repeated the stable states in r²SCAN+rVV10 as single points on VASP's structures and spins, with its own PAW files and its own energies of the elements. It then searched each for a lower electronic state, with the spin free and the atoms held. The structures, the band edges, any change in a larger supercell and any hydrogen-like estimate are taken from the first calculation, so those aren't checked.", "levels_above_valence_band": {"(0/−1)": {"VASP_eV": 0.21, "dft_eV": 0.22, "difference_as_percent_of_the_gap": 0.7}}, "formation_energy_from_the_elements_in_mid_gap": {"VASP_eV": 0.66, "dft_eV": 0.64, "difference_as_percent": -2.1}, "search_by_charge": {"0": "It found no state more than 0.05 eV lower.", "−1": "It found no state more than 0.05 eV lower."}}}, "HSE06": {"method": {"name": "HSE06 supercell at one k-point, with the atoms relaxed from where r²SCAN+rVV10 left them after a search in PBEsol, and corrected for its size, with r²SCAN+rVV10's changes of energy in a larger supercell of 96 atoms at four k-points", "program": "Our DFT code, after the semilocal runs in VASP 6.6.1, with our own scripts for the search, the relaxations and the size correction", "known_error": "As it's run here, 22 levels of single acceptors were 0.12 eV from measured ones on average, or 29% of their mean depth. It gave no value for 2 more, which may be the harder ones. The tests of the method as it's run here weren't blind: the calculation, and our rules for which values count, were refined after results on those cases had been seen, though nothing was fitted to them."}, "values": {"host_band_gap_eV": 1.09, "stable_charges": [0, -1], "further_charges_may_be_stable": true, "transition_levels": [{"charges": "0/-1", "above_valence_band_eV": 0.34, "below_conduction_band_eV": 0.75, "doubt": "Its hole may be widely spread, which in so small a cell makes it too deep"}]}}, "DD-RSH-CAM": {"method": {"name": "DD-RSH-CAM supercell at one k-point, with the atoms relaxed from where r²SCAN+rVV10 left them after a search in PBEsol, and corrected for its size, with r²SCAN+rVV10's changes of energy in a larger supercell of 96 atoms at four k-points", "program": "Our DFT code, after the semilocal runs in VASP 6.6.1, with our own scripts for the search, the relaxations and the size correction", "known_error": "As it's run here, 20 levels of single acceptors were 0.53 eV from measured ones on average, or 122% of their mean depth, and mostly too deep. We count that as a miss. It gave no value for 4 more, which may be the harder ones. The tests of the method as it's run here weren't blind: the calculation, and our rules for which values count, were refined after results on those cases had been seen, though nothing was fitted to them."}, "values": {"host_band_gap_eV": 1.16, "stable_charges": [0, -1], "further_charges_may_be_stable": true, "transition_levels": [{"charges": "0/-1", "above_valence_band_eV": 0.37, "below_conduction_band_eV": 0.79, "doubt": "Its hole may be widely spread, which in so small a cell makes it too deep"}]}}}, "agreement": "The functionals r²SCAN+rVV10, HSE06 and DD-RSH-CAM agree that this defect can turn negative (an acceptor level), and that it is stable at a charge of 0 and −1. A level counts here however deep it is, and needn't dope the crystal. Further charges may be stable in each. The one level that can be compared is (0/−1): r²SCAN+rVV10, HSE06 and DD-RSH-CAM put it 19%, 31% and 32% of the way up their gaps, and differ by 13% of the gap. These results aren't independent: the hybrids start from r²SCAN+rVV10's structures and spins, or from each other's, and try no other charge, and r²SCAN+rVV10 takes HSE06's band edges.", "formation_energy_from_the_elements_in_mid_gap": {"about": "The guest comes from its element at 0 K, and any atom that it replaces returns to its own, so no compound limits their chemical potentials. The Fermi level is in the middle of HSE06's gap, and each method has its own lowest charge there. The elements have r²SCAN's structures and magnetic orders in each method, but for weak moments and moves worth under 0.05 eV, and any change that r²SCAN found in a larger supercell is added in each. Unless it's noted otherwise, the r²SCAN and rev-vdW-DF2 values are VASP's, shifted by our DFT code's difference from it on single points in r²SCAN. The HSE06 value comes from the same code and supercells as its levels, with no dispersion forces. The rev-vdW-DF2 value comes from single points in VASP on r²SCAN's structures and spins, at each charge within 0.5 eV of the lowest in r²SCAN. HSE06's and rev-vdW-DF2's formation energies haven't been checked against measurements.", "r²SCAN+rVV10": {"program": "VASP, shifted towards our DFT code", "charge": -1, "energy_eV": 0.64}, "HSE06": {"program": "our DFT code", "charge": -1, "energy_eV": 0.93, "by_charge_with_fermi_level_at_valence_band_top_eV": {"0": 1.13, "−1": 1.47}}, "rev-vdW-DF2": {"program": "VASP, shifted towards our DFT code", "charge": -1, "energy_eV": 0.59}, "agreement": {"on_the_sign": "they agree", "spread_eV": 0.34, "spread_as_percent_of_the_mean_size": 47}}, "explaining_quantities": {"about": "These are for the first supercell, and the charges that came out stable, except those whose energy is only an estimate. Each functional relaxes from the last one's structure, and stops once it's predicted to gain under 8 meV more (16 in r²SCAN, after its first step), so distances may be a few hundredths of an Å off its own minimum, or still the last one's. One k-point can split bonds that should be equal, by as much as 6% for a soft centre in a narrow gap, and so a splitting of that size doesn't show a real distortion. A guest's move off its site may be false too. Orbitals are Kohn–Sham ones at the supercell's one k-point, which misses the band edges, and count from that functional's own valence-band top with no correction for the cell's charge, so they aren't transition levels. The nearest atoms needn't all be bonded.", "host_band_edges_on_r²SCAN+rVV10's_structure_with_the_mean_potentials_aligned": {"r²SCAN+rVV10": {"valence_band_top_eV": 0.0, "conduction_band_bottom_eV": 0.73}, "HSE06": {"valence_band_top_eV": -0.23, "conduction_band_bottom_eV": 0.86}}, "host_static_permittivity_in_r²SCAN_principal_values": [13.6, 13.6, 13.6], "r²SCAN+rVV10": {"moments_and_shares": "within VASP's atomic spheres", "nearest_atoms_of_the_replaced_atom_Å": {"Sb": [2.65, 2.65, 2.65, 2.65]}, "by_charge": {"0": {"nearest_atoms_Å": {"Sb": [3.2, 3.21, 3.36, 3.4, 3.97], "Al": [3.75, 3.8, 3.81, 3.87]}, "guest_off_its_site_Å": 1.19, "largest_move_of_a_host_atom_Å": 1.15, "the_cell's_moment_μB": 1, "moment_on_the_guest_μB": 0.02, "highest_filled_orbital": {"eV": 0.13, "percent_on_the_guest": 4}, "lowest_empty_orbital": {"eV": 0.43, "percent_on_the_guest": 5}}, "-1": {"nearest_atoms_Å": {"Sb": [3.17, 3.19, 3.25, 3.48, 3.88], "Ga": [3.37], "Al": [3.76, 3.86]}, "guest_off_its_site_Å": 1.31, "largest_move_of_a_host_atom_Å": 1.49, "the_cell's_moment_μB": 0, "highest_filled_orbital": {"eV": 0.01, "percent_on_the_guest": 4}, "lowest_empty_orbital": {"eV": 1.48, "percent_on_the_guest": 2}}}}, "HSE06": {"moments_and_shares": "Hirshfeld's and Voronoi's, in our DFT code", "nearest_atoms_of_the_replaced_atom_Å": {"Sb": [2.65, 2.65, 2.66, 2.66]}, "by_charge": {"+1": {"is_settled": false, "nearest_atoms_Å": {"Sb": [3.16, 3.16, 3.34, 3.35, 3.89], "Al": [3.72, 3.75, 3.79, 3.82]}, "guest_off_its_site_Å": 1.22, "largest_move_of_a_host_atom_Å": 1.05, "the_cell's_moment_μB": 0, "highest_filled_orbital": {"eV": -0.34, "percent_on_the_guest": 5}, "lowest_empty_orbital": {"eV": 0.58, "percent_on_the_guest": 5}}, "0": {"nearest_atoms_Å": {"Sb": [3.2, 3.21, 3.3, 3.33], "Al": [3.79, 3.84, 3.85, 3.91]}, "guest_off_its_site_Å": 1.11, "largest_move_of_a_host_atom_Å": 1.12, "the_cell's_moment_μB": 1, "moment_on_the_guest_μB": 0.07, "highest_filled_orbital": {"eV": 0.12, "percent_on_the_guest": 5}, "lowest_empty_orbital": {"eV": 0.64, "percent_on_the_guest": 6}}, "-1": {"nearest_atoms_Å": {"Sb": [3.19, 3.19, 3.21, 3.46, 3.93], "Ga": [3.37], "Al": [3.82, 3.91, 3.97]}, "guest_off_its_site_Å": 1.28, "largest_move_of_a_host_atom_Å": 1.48, "the_cell's_moment_μB": 0, "highest_filled_orbital": {"eV": 0.0, "percent_on_the_guest": 4}, "lowest_empty_orbital": {"eV": 1.85, "percent_on_the_guest": 3}}}}, "DD-RSH-CAM": {"moments_and_shares": "Hirshfeld's and Voronoi's, in our DFT code", "nearest_atoms_of_the_replaced_atom_Å": {"Sb": [2.66, 2.66, 2.66, 2.66]}, "by_charge": {"+1": {"is_settled": false, "nearest_atoms_Å": {"Sb": [3.15, 3.15, 3.38, 3.4, 3.81, 3.9], "Al": [3.67, 3.7, 3.76, 3.79]}, "guest_off_its_site_Å": 1.29, "largest_move_of_a_host_atom_Å": 1.06, "the_cell's_moment_μB": 0, "highest_filled_orbital": {"eV": -0.33, "percent_on_the_guest": 5}, "lowest_empty_orbital": {"eV": 0.68, "percent_on_the_guest": 5}}, "0": {"nearest_atoms_Å": {"Sb": [3.2, 3.2, 3.34, 3.37, 3.97], "Al": [3.75, 3.79, 3.81, 3.87]}, "guest_off_its_site_Å": 1.17, "largest_move_of_a_host_atom_Å": 1.13, "the_cell's_moment_μB": 1, "moment_on_the_guest_μB": 0.06, "highest_filled_orbital": {"eV": 0.15, "percent_on_the_guest": 4}, "lowest_empty_orbital": {"eV": 0.72, "percent_on_the_guest": 6}}, "-1": {"nearest_atoms_Å": {"Sb": [3.18, 3.18, 3.21, 3.43, 3.91], "Ga": [3.36], "Al": [3.82, 3.91, 3.95]}, "guest_off_its_site_Å": 1.3, "largest_move_of_a_host_atom_Å": 1.49, "the_cell's_moment_μB": 0, "highest_filled_orbital": {"eV": 0.0, "percent_on_the_guest": 4}, "lowest_empty_orbital": {"eV": 1.84, "percent_on_the_guest": 4}}}}}, "structure": {"host": {"relaxed_in": "r²SCAN+rVV10", "relaxed_by": "our DFT code", "cell": {"a": 4.338, "c": 6.129}, "sites": [["Ga", "1a", 0, 0, 0], ["Al", "1c", 0.5, 0.5, 0.5], ["Sb", "2g", 0, 0.5, 0.2487]], "starting_structure": "an ordered model of a disordered alloy, made by putting other elements into a structure from the Materials Project or the Crystallography Open Database and relaxing it with the learned potential PET-OMat"}, "defect_in_r²SCAN+rVV10": {"supercell_vectors_Å": [[-4.338, -8.677, -6.129], [4.338, -8.677, 6.129], [-8.677, 4.338, 6.129]], "the_16_nearest_atoms_from_the_guest_by_charge_Å": {"0": [["Sb", -0.07, -3.07, 0.92], ["Sb", -0.07, 3.05, 1.0], ["Sb", 2.0, -0.05, -2.7], ["Sb", -2.14, -0.07, -2.64], ["Al", 2.21, 2.25, 2.04], ["Al", 2.22, -2.34, 2.01], ["Al", -2.38, 2.21, 1.99], ["Al", -2.38, -2.32, 1.99], ["Sb", 2.09, -0.05, 3.38], ["Sb", -2.23, -0.06, 3.41], ["Ga", 4.15, -0.02, -1.19], ["Ga", -0.02, 4.28, -1.26], ["Ga", -4.38, -0.06, -1.28], ["Ga", 0.0, -4.44, -1.24], ["Sb", 4.23, 2.14, 0.35], ["Sb", 4.26, -2.22, 0.31]], "-1": [["Sb", 2.32, 1.51, -1.54], ["Sb", -2.44, 1.39, -1.51], ["Sb", -0.11, -2.09, 2.48], ["Ga", -0.09, -3.36, 0.12], ["Sb", -0.01, 3.1, 1.6], ["Al", 2.2, -0.72, -2.96], ["Al", -2.37, -0.82, -2.93], ["Sb", 2.11, -2.94, -1.4], ["Sb", -2.24, -3.02, -1.4], ["Al", 2.15, -0.95, 3.25], ["Al", -2.34, -0.92, 3.28], ["Sb", -0.11, -0.89, -4.35], ["Ga", 4.37, 1.34, 0.06], ["Sb", 4.25, -0.84, 1.61], ["Ga", -4.5, 1.32, 0.07], ["Sb", -4.42, -0.84, 1.63]]}}}, "notes": {"on all the methods": ["Charges from +1 to −1 were calculated, in a supercell of 48 atoms whose images lie 11.5 Å apart. There, at one mean-value k-point, away from Γ, VASP relaxed 51 defect structures with PBEsol, and then, with r²SCAN+rVV10, the best at each charge that the defect held. A relaxation stops, often at its first step in the second functional, once it is predicted to gain under 4 meV more in the first or 8 meV in the second (16 after its first step), and that gain is counted. One that runs out of steps may have up to 50 meV left. The size correction (after Kumagai and Oba) uses a static permittivity of 13.6. Of the structures in PBEsol, 36 began from random distortions, at charges of +1, 0 and −1. Where PBEsol left other forms near the best there, the lowest few were relaxed in r²SCAN+rVV10 too. Last, four in PBEsol began from the best structure of a nearby charge. That stage found no clearly lower state that is counted. Since the first supercell's size can decide between close structures, five more of them, at charges of 0 and −1, were relaxed in r²SCAN+rVV10 in a larger one too. No clearly lower state came of that.", "Only the nearest neighbours are listed, so longer bonds may be left out.", "Every value leaves out spin–orbit coupling, which in r²SCAN+rVV10 narrows the host's gap by 0.21 eV (28%).", "The host was relaxed with its symmetry kept. On a coarser k-mesh that both codes took, VASP's gap with the supercell's PAW files differs from our DFT code's in HSE06 by +0.032 eV (+2.9%), and in DD-RSH-CAM by +0.132 eV (+11.2%). The conduction-band bottom is set by our DFT code's gap, so depths below it from VASP's cells would change by as much against VASP's own.", "DD-RSH-CAM's share of exact exchange comes from the electronic permittivity in r²SCAN, and wasn't made self-consistent. Fitted to the screening in the random-phase approximation on r²SCAN's bands, its inverse range is 1.15 Å⁻¹.", "The search can still miss a lower structure. In 91 settled defects of a random sample, twelve further random starting structures at each charge that they held lowered the least energy at some Fermi level by over 0.1 eV in 11, in r²SCAN's first supercell. The median of those falls was 0.4 eV (17% of the gap), and the largest 1.9 eV. Counting unstable charges too, 27 of 424 states fell by over 0.1 eV. This record's values include no such further random structures.", "To scale any error here, 0.1 eV is 9.1% of this crystal's gap in HSE06. The tests and other runs of ours that the methods' notes cite mostly used earlier builds of the programs."], "on r²SCAN+rVV10": ["Aligned by the mean electrostatic potential, HSE06's valence-band top lies 0.23 eV below r²SCAN+rVV10's, and its conduction-band bottom 0.13 eV above r²SCAN+rVV10's, whose gap is 0.73 eV with the supercell's settings. Unless it is said below, a deep level stays put while those edges move, so its depth changes by that edge's shift.", "With r²SCAN+rVV10, VASP also relaxed the states that are stable or nearly so in a larger supercell, of 96 atoms whose images lie 15.0 Å apart, and corrected them likewise. That changed their energies by +0.18 eV at 0 and +0.10 eV at −1. In that cell they and the perfect crystal were last relaxed with four k-points in place of one, which by itself changed their energies by up to 0.06 eV, except that a state with a trapped or a widely spread carrier kept one, and takes that change from a state without it. The results include those changes, while the structures and the relaxation that follows a capture are the first cell's. Any other charge takes the change of the nearest one that was repeated. Counting from the valence-band top, the first cell alone gave (0/−1) at 0.29 eV.", "At a charge of 0 the hole has a wide orbital made of the band's own states, so that hole's energy is counted from the valence-band top, and moves with it from r²SCAN to HSE06.", "At a charge of −1, it has 4 Sb at 3.17 to 3.48 Å, 1 Ga at 3.37 Å and 2 Al at 3.76 to 3.86 Å, where Ga had 4 Sb at 2.65 Å, and lies 1.3 Å off the site, and one Sb atom has moved 1.5 Å away from the defect's site. At a charge of 0, with one unpaired electron and 46% of the atoms' spin on two Sb, it has 4 Sb at 3.20 to 3.40 Å and 4 Al at 3.75 to 3.87 Å, where Ga had 4 Sb at 2.65 Å, and lies 1.2 Å off the site, and 2 Sb atoms have moved 1.0 to 1.2 Å away from the defect's site.", "These energies put the crystal 4 meV per atom above its competing phases of other formulas, which is within the functional's error, so it is taken as level with them, which narrows the chemical potentials' range or fixes them.", "The following capture's numbers are only for information, and aren't settled, since a carrier has a wide orbital, which so small a cell confines. At a charge of 0 the defect can capture an electron from the conduction-band bottom, which frees 0.88 eV. The atoms then rearrange, by 26.9 amu^½ Å in mass-weighted distance, and give 0.26 eV to phonons, so the emission peaks at 0.62 eV. An atom moves by 1.5 Å or more, even to the nearest copy of the final structure. Any error in HSE06's gap passes into these energies. So this capture's relaxation probably includes a step from one well to another, which one pair of parabolas doesn't describe, and no phonon energy, Huang–Rhys factor, barrier or width is given.", "These further numbers aren't settled. A state at a charge of +1 isn't counted, since a carrier is too loosely held for this method to be trusted on its energy. If it is counted, then by r²SCAN+rVV10's own states, at +1, 0 and −1, (+1/0) lies 0.14 eV above the valence-band top. A carrier in a wide orbital is counted from its band edge there, and moves with it from r²SCAN to HSE06. The energy of so spread a hole depends on the cell. At its one k-point, the perfect crystal's highest filled level lies 0.16 eV below the valence-band top.", "The supercell's shape and volume were held, and the strain around this Ba reaches its images, so the formation energies may be too high or too low.", "The chemical potentials rest on energies at 0 K in r²SCAN+rVV10, by our DFT code, of the elements, the host and any competing phases, each relaxed within its symmetry and searched for lower magnetic states in small cells. Those phases were picked from lists of known and predicted crystals by earlier calculations and learned potentials' estimates, so one may have been missed. Unmeasured cells that seem to be only the host with a little of the guest weren't counted."], "on HSE06": ["Our DFT code then relaxed the perfect cell and three of the defect's structures in HSE06, on the same lattice but without dispersion forces. The perfect cell's atoms moved by up to 0.01 Å, which gained 0.00 eV, and the defect's structures were given the same moves beforehand. The valence-band top and the gap of 1.09 eV are HSE06's by our DFT code for the crystal's own cell, whose atoms were relaxed likewise, but on a k-mesh and with its symmetry kept. That hardly changed the gap.", "A carrier is widely spread in the hybrid. In so small a cell such a hole's exchange with itself and the size correction tend to make its level too deep, and it may really be shallow. The levels beside a charge of +1 aren't settled.", "A charge of +1 isn't counted, since its last carriers are probably the band's own, which only so small a cell holds near the defect.", "At each structure's end our DFT code searched for a lower electronic state, with the net spin free. The atoms were held in that search, so it can miss a state that is lower only once they have moved. For the states that count it found none more than 0.03 eV lower.", "With r²SCAN+rVV10, VASP also relaxed the states that are stable or nearly so in a larger supercell, of 96 atoms whose images lie 15.0 Å apart, and corrected them likewise. That changed their energies by +0.18 eV at 0 and +0.10 eV at −1. In that cell they and the perfect crystal were last relaxed with four k-points in place of one, which by itself changed their energies by up to 0.06 eV, except that a state with a trapped or a widely spread carrier kept one, and takes that change from a state without it. HSE06 wasn't run in that cell, and its energies at those charges are given the same changes. Any other charge takes the change of the nearest one that was repeated.", "As the Fermi level rises through the gap, the defect's charge seems to go from +1 to 0, then −1. (+1/0) isn't settled, and came out 0.25 eV above the valence-band top and 0.84 eV below the conduction-band bottom. (0/−1) lies 0.34 eV above the valence-band top and 0.75 eV below the conduction-band bottom.", "Counting from the valence-band top, the study from r²SCAN+rVV10's energies, in the same gap, has (0/−1) at 0.21 eV.", "At a charge of −1, it has 4 Sb at 3.19 to 3.46 Å, 1 Ga at 3.37 Å and 1 Al at 3.82 Å, where Ga had 4 Sb at 2.65 Å, and lies 1.3 Å off the site, and one Sb atom has moved 1.5 Å away from the defect's site. At a charge of 0, with one unpaired electron and 42% of the atoms' spin on two Sb, it has 4 Sb at 3.20 to 3.33 Å and 4 Al at 3.79 to 3.91 Å, where Ga had 4 Sb at 2.65 Å, and lies 1.1 Å off the site, and 2 Sb atoms have moved 1.0 to 1.1 Å away from the defect's site. At a charge of +1, it has 4 Sb at 3.16 to 3.35 Å and 4 Al at 3.72 to 3.82 Å, where Ga had 4 Sb at 2.65 Å, and lies 1.2 Å off the site, and 2 Sb atoms have moved 0.9 to 1.1 Å away from the defect's site.", "The defect's own relaxation in HSE06 gained 0.01 eV at +1, 0.01 eV at 0 and 0.02 eV at −1. At a charge of +1 and 0 a carrier has a wide orbital, which in so small a cell gains up to 0.09 eV too much by exchange with itself, so it may be bound that much less.", "The following capture's numbers are only for information, and aren't settled, since a carrier has a wide orbital, which so small a cell confines. At a charge of 0 the defect can capture an electron from the conduction-band bottom, which frees 0.75 eV. The atoms then move, by 24.2 amu^½ Å in mass-weighted distance, and give 0.24 eV to phonons, so the emission peaks at 0.51 eV. Any error in HSE06's gap passes into these energies. So this capture's relaxation probably includes a step from one well to another, which one pair of parabolas doesn't describe, and no phonon energy, Huang–Rhys factor, barrier or width is given.", "This Ba has no valence electron left to give once the defect's charge is −1, so at +1 the further holes are on the host's atoms."], "on DD-RSH-CAM": ["Our DFT code then relaxed the perfect cell and three of the defect's structures in DD-RSH-CAM, on the same lattice but without dispersion forces. The perfect cell's atoms moved by up to 0.02 Å, which gained 0.02 eV, and the defect's structures were given the same moves beforehand. The valence-band top and the gap of 1.16 eV are DD-RSH-CAM's by our DFT code for the crystal's own cell, whose atoms were relaxed likewise, but on a k-mesh and with its symmetry kept. That narrowed the gap by 0.01 eV. DD-RSH-CAM's share of exact exchange falls from 100% at short range to 8% at long range, which is the inverse of the crystal's electronic permittivity, and is half way between at 0.4 Å.", "A carrier is widely spread in the hybrid. In so small a cell such a hole's exchange with itself and the size correction tend to make its level too deep, and it may really be shallow. The levels beside a charge of +1 aren't settled.", "A charge of +1 isn't counted, since its last carriers are probably the band's own, which only so small a cell holds near the defect.", "At each structure's end our DFT code searched for a lower electronic state, with the net spin free. The atoms were held in that search, so it can miss a state that is lower only once they have moved. For the states that count it found none more than 0.03 eV lower.", "With r²SCAN+rVV10, VASP also relaxed the states that are stable or nearly so in a larger supercell, of 96 atoms whose images lie 15.0 Å apart, and corrected them likewise. That changed their energies by +0.18 eV at 0 and +0.10 eV at −1. In that cell they and the perfect crystal were last relaxed with four k-points in place of one, which by itself changed their energies by up to 0.06 eV, except that a state with a trapped or a widely spread carrier kept one, and takes that change from a state without it. DD-RSH-CAM wasn't run in that cell, and its energies at those charges are given the same changes. Any other charge takes the change of the nearest one that was repeated.", "As the Fermi level rises through the gap, the defect's charge seems to go from +1 to 0, then −1. (+1/0) isn't settled, and came out 0.32 eV above the valence-band top and 0.84 eV below the conduction-band bottom. (0/−1) lies 0.37 eV above the valence-band top and 0.79 eV below the conduction-band bottom.", "Counting from the valence-band top, the study from r²SCAN+rVV10's energies, in HSE06's gap of 1.1 eV, has (0/−1) at 0.21 eV. That puts (0/−1) 0.88 eV below HSE06's conduction-band bottom.", "At a charge of −1, it has 4 Sb at 3.18 to 3.43 Å, 1 Ga at 3.36 Å and 1 Al at 3.82 Å, where Ga had 4 Sb at 2.66 Å, and lies 1.3 Å off the site, and one Sb atom has moved 1.5 Å away from the defect's site. At a charge of 0, with one unpaired electron and 41% of the atoms' spin on two Sb, it has 4 Sb at 3.20 to 3.37 Å and 4 Al at 3.75 to 3.87 Å, where Ga had 4 Sb at 2.66 Å, and lies 1.2 Å off the site, and 2 Sb atoms have moved 1.0 to 1.1 Å away from the defect's site. At a charge of +1, it has 5 Sb at 3.15 to 3.81 Å and 4 Al at 3.67 to 3.79 Å, where Ga had 4 Sb at 2.66 Å, and lies 1.3 Å off the site, and 2 Sb atoms have moved 0.9 to 1.1 Å away from the defect's site.", "The defect's own relaxation in DD-RSH-CAM gained 0.02 eV at +1, 0.01 eV at 0 and 0.02 eV at −1. At a charge of +1 and 0 a carrier has a wide orbital, which in so small a cell gains up to 0.14 eV too much by exchange with itself, so it may be bound that much less.", "The following capture's numbers are only for information, and aren't settled, since a carrier has a wide orbital, which so small a cell confines. At a charge of 0 the defect can capture an electron from the conduction-band bottom, which frees 0.79 eV. The atoms then rearrange, by 26.5 amu^½ Å in mass-weighted distance, and give 0.25 eV to phonons, so the emission peaks at 0.54 eV. An atom moves by 1.5 Å or more, even to the nearest copy of the final structure. Any error in DD-RSH-CAM's gap passes into these energies. So this capture's relaxation probably includes a step from one well to another, which one pair of parabolas doesn't describe, and no phonon energy, Huang–Rhys factor, barrier or width is given.", "This Ba has no valence electron left to give once the defect's charge is −1, so at +1 the further holes are on the host's atoms."]}, "run_times": ["HSE06 single point, with a search for lower states, in our DFT code, 2 runs (48 atoms): 51 to 128 s each on 8 vCPUs (AMD EPYC).", "HSE06 relaxation, with a search for lower states, in our DFT code, 5 runs (48 atoms): 73 to 490 s each on 8 vCPUs (AMD EPYC, Intel Xeon).", "HSE06 band edges of the host in our DFT code (4 atoms): 7 s on 16 vCPUs (AMD EPYC).", "HSE06 relaxation of the host's own cell in our DFT code (4 atoms): 20 s on 8 vCPUs (Intel Xeon).", "HSE06 band edges of the host in our DFT code (4 atoms): 28 s on 8 vCPUs (Intel Xeon).", "DD-RSH-CAM single point, with a search for lower states, in our DFT code, 2 runs (48 atoms): 84 to 149 s each on 8 vCPUs (AMD EPYC).", "DD-RSH-CAM relaxation, with a search for lower states, in our DFT code, 5 runs (48 atoms): 109 to 620 s each on 8 vCPUs (AMD EPYC, Intel Xeon).", "DD-RSH-CAM band edges of the host in our DFT code (4 atoms): 7 s on 16 vCPUs (AMD EPYC).", "DD-RSH-CAM relaxation of the host's own cell in our DFT code (4 atoms): 11 s on 8 vCPUs (AMD EPYC).", "DD-RSH-CAM band edges of the host in our DFT code (4 atoms): 43 s on 8 vCPUs (Intel Xeon).", "HSE06 single point of a reference in our DFT code, 2 runs (1 to 4 atoms): 9 to 23 s each on 8 vCPUs (AMD EPYC).", "r²SCAN+rVV10 single point, with a search for lower states, in our DFT code, 3 runs (48 atoms): 35 to 59 s each on 8 vCPUs (AMD EPYC).", "r²SCAN+rVV10 single point of a reference in our DFT code, 2 runs (1 to 4 atoms): 3 to 6 s each on 8 vCPUs (AMD EPYC)."]}